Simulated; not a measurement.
{"formula": "TiVInC", "space_group": "P-3m1", "property": "surface energy and work function", "of": {"face": "(0 0 0 1)", "terminations": ["In, with V at 2.32 Å beneath it as cut", "Ti, with C at 1.13 Å beneath it as cut"]}, "method": {"name": "r²SCAN on a slab", "program": "dft", "known_error": "In our r²SCAN tests on four faces of Fe and Ni, work functions were 0.25 to 1.0 eV too low, and Fe's mean surface energy matched measurement; other magnets' are untested."}, "notes": ["The slab was started in the crystal's magnetic order, and no other was tried at the face.", "The surface stress is rough: in our test on one face of a metal, it went from 0.8 to 1.9 N/m with the mesh and the thickness.", "The cut breaks 36.5 Ti–In (3.01 Å) bonds per nm², for the two new faces together.", "The slab's two sides differ, so its energy and stress are their means, and any pair of numbers is in the order of the terminations.", "The slab is bare and stoichiometric. A learned potential (PET-OMat) chose its cut and starting positions, from which r²SCAN relaxed it, with its middle held. A reconstruction may have been missed, and no other thickness was tried."], "caution": "The crystal's structure or ground state is in some doubt; see the notes after the results.", "structure": {"cell": {"a": 3.08, "c": 13.773}, "sites": [["Ti", "2d", "1/3", "2/3", 0.0818], ["V", "2d", "1/3", "2/3", 0.4268], ["In", "2d", "1/3", "2/3", 0.742], ["C", "1a", 0, 0, 0], ["C", "1b", 0, 0, 0.5]], "relaxed_in": "r²SCAN", "starting_structure": "a calculated one, made by putting other elements into a structure from the Materials Project or the Crystallography Open Database and relaxing it with the learned potential PET-OMat", "slab": {"atoms": 16, "thickness_A": 27.5, "surface_cell": {"a": 3.08, "b": 3.08, "gamma": 120.0}}}, "values": {"mean_surface_energy_J_per_m2": 1.82, "work_function_eV": [4.24, 3.92], "mean_tensile_surface_stress_averaged_over_directions_N_per_m": 1.7, "outer_atoms_move_out_from_slab_middle_A": [{"In": 0.06}, {"Ti": -0.01}]}, "ground_state": {"method": "r²SCAN", "program": "dft", "energy_above_hull_meV_per_atom": 5, "magnetic_order": "antiferromagnetic", "kind_of_order_is_decided_in_this_method": false}, "notes_on_the_results": {"notes": ["Another cut of this face gives 1.74 J/m², as the mean of its two sides.", "The remaining notes are on the crystal's structure and ground state.", "The magnetic order is undecided, since the lowest states are too close to rank with confidence. DFT often gives a metal weak moments that the real one lacks, so this one's may not be real."]}, "run_times": {"this_property": ["The learned potential PET-OMat, first guess at the structure, which DFT may not use (16 atoms): 7 s on 4 vCPUs (AMD EPYC).", "The learned potential PET-OMat, screening and relaxations of candidate slabs, 4 runs: from 45 s (at most 96 atoms, 1 face) to 4.2 min (at most 96 atoms, 10 faces) on 16 vCPUs (AMD EPYC), summing to 8.6 min.", "r²SCAN relaxation in a fixed cell, 4 runs (spin-polarised, cell with vacuum): from 48 s (16 atoms, 144 k-points, 4 steps) to 10 min (64 atoms, 24 k-points, 6 steps) on 16 vCPUs (Intel Xeon), summing to 16 min.", "r²SCAN single point, 7 runs (spin-polarised): from 36 s (16 atoms, 972 k-points) to 4.9 min (64 atoms, 36 k-points, cell with vacuum) on 16 vCPUs (Intel Xeon), summing to 18 min.", "Together these used 11 vCPU-hours.", "These runs were for 4 cuts of its faces together."]}}